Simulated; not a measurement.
{"fragment": "Al(CH3)2Cl", "formula": "AlC2H6Cl", "face": "θ-CuAl₂(101)", "about": "Part of a network of reactions for the thermal atomic layer deposition of CuAl2 on itself. The slab was cut from the crystal at rev-vdW-DF2's lattice (a = 6.044, c = 4.870 Å), and is 6.3 Å thick, with its lowest 42% of atoms held and Al and Cu outermost. In rev-vdW-DF2 its surface energy is 20% above that of the lowest face that was tried, (001), at chemical potentials midway between those of the film's equilibria with its two neighbouring solids. In rev-vdW-DF2's tests of this slab with Cl, CO and an adatom, a finer k-mesh than the energies' moved an energy of adsorption by up to 0.03 eV (2.5%), a wider cell (where the site was the same) by 0.01 eV (1.1%), and more held layers by 0.11 eV (10.4%), where the percentages are of those energies' mean size. By rev-vdW-DF2's static energies this ending would take up more Al even at the film's Al-poor limit, so a lone fragment here binds to a face that would probably be partly covered. The film is taken to be this form of the crystal, though it may grow in another, or be amorphous.", "method": "Plane-wave PAW DFT. rev-vdW-DF2 made the structures and vibrations, from starts that learned potentials proposed, and r²SCAN+rVV10, optB88-vdW and RPBE are single points on those structures. optB88-vdW is close kin to rev-vdW-DF2, so their agreement shows little, and RPBE has no dispersion, so it binds large fragments too weakly. A star marks what is adsorbed. Each fragment is alone in its cell on a clean face, where a film that grows is crowded and rough. Energies are electronic, with no zero-point energy unless they say so. The slab is Al48Cu24, with its lowest 30 atoms held, in a cell of 1.41 nm² by 22.5 Å, with a dipole correction. Its k-mesh is 2×2 shifted for structures and 3×3 shifted for energies, which are extrapolated from a Gaussian smearing of 0.2 eV. Each energy had a search for lower electronic states. rev-vdW-DF2's also tested for a magnet, and the other methods have spin only where it found one. Free molecules and solids were relaxed in rev-vdW-DF2 too, in cells and meshes of their own, and each method has one cutoff for them and the slab. Atoms count as bonded within 1.22 times the sum of their covalent radii plus 0.1 Å, and hollows of different stacking aren't told apart. Wavenumbers are with the slab held still, so by the reduced mass the stretch of a bond to one of its atoms is too low, by up to about half where that atom is much the lighter.", "search": "The learned potential PET-MAD relaxed 112 starts, which were made by bringing the free molecule down onto the face, and as that could put its centre on the slab, 48 more that were docked. It then tried 64 changes to the lowest. Another learned potential relaxed 144 more starts. DFT relaxed 5 of the proposed structures.", "known_errors": ["Against 9 binding energies of H, O and small molecules on Ru, Rh and Ir, derived from measurements, the mean absolute error was 0.33 eV (29% of the mean size) in rev-vdW-DF2, 0.49 (43%) in r²SCAN+rVV10, 0.33 (29%) in optB88-vdW and 0.29 (25%) in RPBE. In rev-vdW-DF2, all of them were too strong. RPBE's error is mostly that of NH₃ and two alkanes, which it binds too weakly or not at all. In rev-vdW-DF2, 7 differences between them of over 0.2 eV (0.61 on average) were 25% off, and 100% had the right sign. So rev-vdW-DF2 missed our pass mark (0.2 eV and 25%, with differences under 50% off and 85% right in sign). Trends between faces are barely tested. No measured case had a halogen, a precursor or a large ligand, or was on Mo or a compound.", "In all 26 whole reactions that were checked against tabulated enthalpies (of metal halides, carbonyls and RuO₄), all four methods put the way from the gaseous precursor to the film too far uphill, by a mean 1.6 to 1.9 eV a molecule (47% to 57% of the mean size). Their spread doesn't show this error, and how it's shared among the steps is unknown.", "A random 75 early fragments were searched again, about three times as hard and from another seed. In rev-vdW-DF2 that found a state over 0.1 eV lower (3% of a mean formation energy) in 6 of them, by at most 0.8 eV. The larger ones among them had had about 50 to 65 starts on PET-MAD, where later ones have 112."], "first_starts_that_became_something_else_on_PET-MAD": {"Al(CH3)Cl* + CH3*": 1}, "adsorption_energy_eV": {"reaction": "Al(CH3)2Cl(g) → Al(CH3)2Cl*", "rev-vdW-DF2": -1.25, "r²SCAN+rVV10": -1.48, "optB88-vdW": -1.3, "RPBE": -0.47, "range": "1.01 eV, 90% of their mean size (0.23 eV without RPBE)", "signs": "agree"}, "formation_energy_eV": {"reaction": "Al(solid) + 2 CH4(g) + HCl(g) → Al(CH3)2Cl* + 1.5 H2(g)", "rev-vdW-DF2": -1.1, "r²SCAN+rVV10": -1.26, "optB88-vdW": -1.37, "RPBE": -0.22, "range": "1.15 eV, 116% of their mean size (0.27 eV without RPBE)", "signs": "agree"}, "desorption": {"about": "Whole, by detailed balance with an ideal gas, assuming that every collision sticks with no barrier, on 15 sites a nm². It may react sooner. The adsorbate's atoms vibrate harmonically on a rigid slab, with imaginary modes and those under 50 cm⁻¹ raised to that, which understates the entropy of what is loosely bound.", "°C": [200, 300, 400], "rev-vdW-DF2_zero_point_change_on_adsorbing_eV": 0.01, "free_energy_of_adsorption_at_10_Pa_eV": {"rev-vdW-DF2": [0.04, 0.29, 0.55], "r²SCAN+rVV10": [-0.2, 0.06, 0.31], "optB88-vdW": [-0.01, 0.24, 0.49], "RPBE": [0.81, 1.07, 1.32]}, "log10_rate_constant_per_s": {"rev-vdW-DF2": [4.3, 6.4, 7.9], "r²SCAN+rVV10": [1.8, 4.4, 6.2], "optB88-vdW": [3.8, 6.0, 7.6], "RPBE": [12.6, 13.3, 13.7], "range": [10.8, 8.9, 7.5], "range_without_RPBE": [2.5, 2.0, 1.7]}}, "in_rev-vdW-DF2": {"bonded": "Al to 1 Al and 1 Cu; Cl to 1 Al", "bonds_to_the_slab_Å": {"Al1–Cu(s)": [2.49], "Al1–Al(s)": [3.09], "Cl10–Al(s)": [2.26]}, "own_bonds_Å": {"Al1–C2": 1.97, "Al1–C6": 1.97, "Al1–Cl10": 2.52}, "bader_charge_e": -0.21, "bader_charges_e": {"Al1": 2.12, "C2": -0.7, "C6": -0.71, "Cl10": -0.86}, "work_function_eV": {"clean": 4.6, "with_it": 4.69}, "d_band_centre_of_the_bonded_atoms_when_clean_eV": -3.3, "largest_move_of_a_slab_atom_Å": 0.12, "wavenumbers_cm-1": "33 35 55 96 102 111 127 132 142 147 213 260 548 577 603 655 667 696 1168 1174 1388 1389 1393 1399 2914 2915 2987 2988 2993 2996", "poses_and_their_eV_above_it_on_the_structures_mesh": [["Al to 1 Al and 1 Cu; Cl to 1 Al", 0.0], ["Al to 1 Cu; Cl to 1 Al", 0.15]], "structure_Å": "Al1 0.00 0.00 2.13; C2 -1.51 -0.93 3.00; H3 -2.42 -0.30 2.97; H4 -1.76 -1.88 2.51; H5 -1.28 -1.14 4.05; C6 1.00 1.44 3.03; H7 0.42 2.37 3.05; H8 1.22 1.15 4.07; H9 1.97 1.67 2.54; Cl10 1.75 -1.81 2.14; Cu(s) -0.30 0.09 -0.34; Al(s) 1.36 -1.66 -0.08"}, "run_times": ["a search for a fragment's poses with the learned potential PET-MAD (82 atoms): 858 s on 16 vCPUs (AMD EPYC).", "relaxations with a learned potential, and not DFT (82 atoms): 23 s on one shared H100.", "rev-vdW-DF2 relaxation of a slab, 6 runs (72 to 82 atoms): 53 to 543 s each on 16 vCPUs (AMD EPYC, Intel Xeon).", "rev-vdW-DF2 single point on a slab, with a search for lower electronic states, 3 runs (72 to 82 atoms): 18 to 343 s each on 16 vCPUs (AMD EPYC, Intel Xeon).", "r²SCAN+rVV10 single point on a slab, with a search for lower electronic states, 2 runs (72 to 82 atoms): 129 to 152 s each on 16 vCPUs (AMD EPYC, Intel Xeon).", "optB88-vdW single point on a slab, with a search for lower electronic states, 2 runs (72 to 82 atoms): 28 to 43 s each on 16 vCPUs (AMD EPYC).", "RPBE single point on a slab, with a search for lower electronic states, 2 runs (72 to 82 atoms): 21 to 44 s each on 16 vCPUs (AMD EPYC, Intel Xeon).", "rev-vdW-DF2 force constants of an adsorbate by finite differences in the DFT code, 2 runs (82 atoms): 503 to 547 s each on 16 vCPUs (Intel Xeon)."]}